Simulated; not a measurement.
{"formula": "CaYAgTe3", "space_group": "Pnma", "property": "relaxed structure and formation energy", "method": {"name": "r²SCAN+rVV10", "program": "dft"}, "notes": ["A learned potential took the relaxation's first steps, and DFT finished it. No distortion of lower symmetry was looked for, except any that an order of spins or orbitals brings, so the crystal may be unstable against one.", "The values with spin–orbit coupling rest on a further run, with no atom moved. All the others leave it out.", "The hull is built from a list of measured and predicted phases of these elements, in the same method. Most of those were relaxed by a learned potential and then loosely by DFT, which in a few left the potential's cell as it was.", "In our tests the cohesive energies of 22 transition metals missed by 0.4 eV per atom on average, and a compound carries its elements' errors in proportion.", "A label such as Te1 counts that element's sites, in the structure's order.", "The formation energy is relative to fcc Ag, fcc Ca, hcp Y (ferromagnetic in r²SCAN+rVV10, unlike the real metal; the moments lower that metal by about 40 meV per Y atom) and trigonal Te.", "Our list of phases has no other structure of this formula, so none was compared.", "r²SCAN+rVV10 puts Cu's and Ag's filled d levels too high, so such a compound's gap is typically 0.6 to 1.1 eV too narrow, and can close.", "With spin–orbit coupling a gap in r²SCAN+rVV10 is usually too narrow, so it needn't be nearer the real one than the gap without."], "caution": "Some of these results are doubtful; see the notes after them.", "values": {"formation_energy_eV_per_atom": -1.364, "energy_above_hull_meV_per_atom": 1, "cohesive_energy_eV_per_atom": 4.24, "band_gap_eV": 1.1, "gap_is_direct": true, "least_direct_gap_eV": 1.1, "density_g_per_cm3": 5.8, "volume_Å3_per_atom": 29.58, "magnetic_order": "none", "formation_energy_with_spin_orbit_eV_per_atom": -1.355, "band_gap_with_spin_orbit_eV": 0.94, "least_direct_gap_with_spin_orbit_eV": 0.94, "dimensions_of_bonding": 3, "is_polar": false, "nearest_neighbours_Å": {"Ag–Te": 2.81, "Y–Te": 3.06, "Ca–Te": 3.21}, "neighbours": {"Ag": "4 Te (1 at 2.81, 2 at 2.87 and 1 at 2.94 Å), 2 Ag at 2.90 Å, 2 Y at 3.54 Å and 1 Ca at 3.54 Å [AgTe₄ tetrahedron, angles 97 to 120°]", "Ca": "7 Te (6 at 3.21 to 3.27 and 1 at 4.03 Å) and 3 Ag (1 at 3.54 and 2 at 3.74 Å) [1 more Te at 4.39 Å]", "Y": "6 Te at 3.06 to 3.11 Å and 2 Ag at 3.54 Å [YTe₆ octahedron, angles 85 to 100°]", "Te1": "3 Ag (2 at 2.87 and 1 at 2.94 Å), 1 Y at 3.06 Å and 2 Ca at 3.23 Å", "Te2": "1 Ag at 2.81 Å, 2 Y at 3.07 Å and 3 Ca (2 at 3.27 and 1 at 4.03 Å)", "Te3": "3 Y (2 at 3.08 and 1 at 3.11 Å) and 2 Ca at 3.21 Å"}, "lowest_mixture_of_other_formulas": [{"formula": "Y2Te3", "space_group": "Fddd", "share_of_atoms": 0.417, "formation_energy_eV_per_atom": -1.685, "structure_is_from": "the Materials Project"}, {"formula": "CaTe", "space_group": "Fm-3m", "share_of_atoms": 0.333, "formation_energy_eV_per_atom": -1.927, "structure_is_from": "the Materials Project"}, {"formula": "Ag2Te", "space_group": "P2_1/c", "share_of_atoms": 0.25, "formation_energy_eV_per_atom": -0.081, "structure_is_from": "the Materials Project"}], "energy_above_that_mixture_meV_per_atom": 1}, "structure": {"cell": {"a": 14.267, "b": 4.287, "c": 11.607}, "sites": [["Ag", "4c", 0.0043, 0.25, 0.0838], ["Ca", "4c", 0.2826, 0.25, 0.554], ["Y", "4c", 0.4919, 0.25, 0.826], ["Te", "4c", 0.1257, 0.25, 0.8797], ["Te", "4c", 0.1482, 0.25, 0.2485], ["Te", "4c", 0.3848, 0.25, 0.0592]], "relaxed_in": "r²SCAN+rVV10", "before_relaxation": {"source": "a calculated one from the Open Quantum Materials Database", "space_group": "Pnma", "cell": {"a": 14.312, "b": 4.302, "c": 11.678}, "sites": [["Ag", "4c", 0.0053, 0.25, 0.0867], ["Ca", "4c", 0.2825, 0.25, 0.5551], ["Y", "4c", 0.4916, 0.25, 0.8254], ["Te", "4c", 0.1265, 0.25, 0.8794], ["Te", "4c", 0.1502, 0.25, 0.2504], ["Te", "4c", 0.3852, 0.25, 0.0592]]}}, "notes_on_the_results": {"notes": ["Through its 4 Te, Ag shares edges with 2 Ag, 3 Ca and 2 Y, and corners with 2 Ag (Ag–Te–Ag 97°), 3 Ca and 1 Y. Through its 7 Te, Ca shares faces with 2 Ca, edges with 3 Ag and 4 Y, and corners with 3 Ag, 4 Ca and 6 Y. Through its 6 Te, Y shares edges with 2 Ag, 4 Ca and 4 Y, and corners with 1 Ag and 6 Ca.", "No moments survive from a start with parallel spins.", "The band gap is direct, at Γ.", "Its band edges weren't searched for again with spin–orbit coupling, so its gap with that may be too wide."], "on_the_method": {"known_error": "On compounds with a large volume per atom in our tests, it missed measured formation enthalpies by 0.06 eV per atom and volumes by 1.7% on average. Its competing phases and elements may have used any of our builds. Put on one zero, their energies agreed within 0.13 meV per atom in nine of ten, but about one magnetic run in fifty ended in another state."}}, "run_times": {"relaxation_and_ground_state": ["The learned potential PET-MAD, first guess at the structure, which DFT may not use (24 atoms): 10 s on 4 vCPUs (AMD EPYC).", "r²SCAN+rVV10 single point, 2 runs (24 atoms, 12 k-points): 40 s and 71 s (spin-polarised) on 4 vCPUs (Intel Xeon).", "r²SCAN+rVV10 single point (24 atoms, 56 k-points): 20 s on 16 vCPUs (Intel Xeon).", "r²SCAN+rVV10 relaxation (24 atoms, 12 k-points, 5 steps): 17 s on 16 vCPUs (Intel Xeon).", "r²SCAN+rVV10 single point with band energies (24 atoms, 12 k-points, bands at 45 k-points): 26 s on 16 vCPUs (Intel Xeon).", "r²SCAN+rVV10 single point with band energies (24 atoms, 12 k-points, bands at 4 k-points): 48 s on 4 vCPUs (Intel Xeon).", "r²SCAN+rVV10+SOC single point with band energies (24 atoms, 12 k-points, bands at 9 k-points): 55 s on 16 vCPUs (Intel Xeon).", "Together these used 43 vCPU-minutes."]}}